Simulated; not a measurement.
{"formula": "Y4SnTe3", "space_group": "Cmmm", "property": "band gap", "method": {"name": "HSE06, without phonons or spin–orbit coupling, but for the values that name the coupling", "program": "dft", "known_error": "In our tests HSE06 closed several narrow gaps, of up to 0.3 eV, and an optical one of 0.75 eV. A zero can also be false where the real crystal has a lower symmetry."}, "notes": ["The calculation keeps the crystal's symmetry, so it could miss a gap that needs orbitals or charges to order, or atoms to pair."], "values": {"band_gap_eV": 0.0, "band_gap_with_spin_orbit_eV": 0.0}, "structure": {"cell": {"a": 8.735, "b": 12.336, "c": 4.359}, "sites": [["Y", "4g", 0.2615, 0, 0], ["Y", "4j", 0, 0.2568, 0.5], ["Sn", "2c", 0.5, 0, 0.5], ["Te", "2d", 0, 0, 0.5], ["Te", "4e", 0.25, 0.25, 0]], "relaxed_in": "r²SCAN+rVV10", "starting_structure": "a calculated one from the Alexandria database"}, "ground_state": {"method": "r²SCAN+rVV10", "program": "dft", "energy_above_hull_meV_per_atom": 4, "band_gap_eV": 0.0, "band_gap_with_spin_orbit_eV": 0.0, "magnetic_order": "none"}, "notes_on_the_results": {"notes": ["When HSE06 is made self-consistent with spin–orbit coupling, there is still no gap."]}, "run_times": {"this_property": ["HSE06 single point with band energies (8 atoms, 54 k-points, bands at 6 k-points): 20 s on 16 vCPUs (AMD EPYC).", "r²SCAN+SOC single point with band energies (8 atoms, 120 k-points, with a search for the band edges over many further k-points): 13 s on 16 vCPUs (AMD EPYC).", "HSE06+SOC single point with band energies (8 atoms, 54 k-points, bands at 1 k-point): 65 s on 32 vCPUs (AMD EPYC).", "r²SCAN single point, 2 runs (8 atoms): 7 s (54 k-points) and 22 s (384 k-points) on 4 vCPUs (AMD EPYC).", "r²SCAN single point with band energies (8 atoms, 224 k-points, bands at 166 k-points): 11 s on 16 vCPUs (AMD EPYC).", "Together these used 48 vCPU-minutes."]}}